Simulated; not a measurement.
{"formula": "SrAu2GeS4", "space_group": "I222", "property": "refractive index and optical absorption", "method": {"name": "r²SCAN+rVV10 by independent particles, moved to HSE06's gap, without excitons, local fields, phonons or spin–orbit coupling", "program": "dft", "known_error": "In our tests on 54 crystals with direct gaps over 1.2 eV, it missed the refractive index measured below the gap by 3% on average, while Abbe numbers were about a quarter too high, and absorption near the edge was often only half the measured."}, "notes": ["If p, d or f levels of Au form a band edge, spin–orbit coupling mixes them, which can brighten a weak or forbidden transition, though not one that parity forbids, and can shrink the spread between polarisations.", "The onsets share the error of HSE06's gap. In our tests on 150 semiconductors to which it gave 1 to 4 eV, HSE06 missed the measured gap by 0.3 eV on average, and was up to about 1 eV too narrow in ionic ones.", "Coordinates of k are in the reciprocal axes of the conventional cell."], "caution": "Some of these results are doubtful; see the notes after them.", "structure": {"cell": {"a": 6.351, "b": 7.498, "c": 7.934}, "sites": [["Sr", "2a", 0, 0, 0], ["Au", "4h", 0.5, 0.3054, 0], ["Ge", "2d", 0, 0.5, 0], ["S", "8k", 0.1982, 0.3243, 0.1648]], "relaxed_in": "r²SCAN+rVV10", "starting_structure": "a calculated one from the Alexandria database"}, "values": {"refractive_index_at_long_wavelengths": 2.55, "electronic_permittivity": 6.49, "refractive_index_at_589_nm": 2.74, "refractive_index_at_589_nm_by_polarisation": {"along a": 2.82, "along b": 2.64, "along c": 2.77}, "birefringence_at_long_wavelengths": 0.175, "birefringence_at_589_nm": 0.18, "abbe_number": null, "onset_of_direct_absorption_at_1_per_μm_eV": 2.81, "onset_above_band_gap_eV": 1.32, "onset_of_direct_absorption_at_10_per_μm_eV": 3.15, "direct_absorption_at_589_nm_per_μm": 0.3, "efficiency_of_an_ideal_solar_cell_0.5_μm_thick_by_direct_absorption_percent": 7.9}, "ground_state": {"method": "r²SCAN+rVV10", "program": "dft", "energy_above_hull_meV_per_atom": 25, "magnetic_order": "none"}, "notes_on_the_results": {"notes": ["Every transition is moved up by 0.54 eV, which makes the least direct gap 1.81 eV, as in HSE06. The band gap in HSE06 is 1.49 eV, and without phonons nothing is absorbed between the two.", "The transition across r²SCAN+rVV10's least direct gap, at the zone-boundary point k = (0, 0, 1), is weak: its Kane energy 2|p|²/m is 0.15 eV, as a mean over polarisations (0.00 along a, 0.46 along b and 0.00 along c). The first transition at that point whose mean Kane energy is 1 eV or more lies 1.34 eV higher.", "Direct absorption that is under 1 per μm, but can still matter in a thick piece, begins at the least direct gap of 1.81 eV.", "Some polarisation reaches 1 per μm at 2.44 eV, and at 2.89 eV all of them do, a spread of 0.45 eV. By axis, it is first reached at 2.87 eV along a, 2.44 eV along b and 2.89 eV along c.", "Up to 9 eV, the mean ε₂, smoothed, has 5 peaks, of which the lowest in energy and the most prominent are 3.8 at 3.4 eV, 7.3 at 4.1 eV, 8.1 at 4.8 eV and 8.3 at 5.6 eV.", "Light of 589 nm lies above the direct gap, so the index there is the real part of a complex one, which we haven't tested and which can change fast with the wavelength. The mean index rises by 0.1705 from 656 to 486 nm, for an Abbe number of 10.2, which doesn't count, since the crystal absorbs at or near those wavelengths.", "Sunlight (AM1.5G) offers 29.3 mA/cm² above the band gap of 1.49 eV, of which a film 500 nm thick on a mirror, with no reflection at its front, absorbs 7.5 by direct transitions. With only the radiative loss of a perfect absorber with that gap, a film's efficiency would be 7.9%. With so indirect a gap a real film also absorbs with a phonon's help, as silicon does, and could be far more efficient.", "Spin–orbit coupling, which is left out, narrows the least direct gap by 0.05 eV, and may move the onsets by as much.", "The remaining notes are on the crystal's structure and ground state.", "At its size, the gap in r²SCAN+rVV10 is typically 20 to 40% too narrow, by our tests, and can be under half the real one."]}, "run_times": {"this_property": ["HSE06 single point (8 atoms, 108 k-points): 20 s on 16 vCPUs (AMD EPYC).", "r²SCAN+rVV10 single point with independent-particle optics, 2 runs (8 atoms, 192 k-points): 29 s (1 k-point for the optics, 18 empty bands) and 7.2 min (41 empty bands) on 4 vCPUs (AMD EPYC).", "Together these used 36 vCPU-minutes."]}}